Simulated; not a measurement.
{"formula": "Sr2SnGe", "space_group": "Amm2", "property": "optical response and colour of a metal", "method": {"name": "r²SCAN", "program": "dft", "known_error": "In our tests on 21 metals, its reflectance near 633 nm missed the measured one by 4 percentage points in the median, but by 19 to 28 in copper, TiN and AuAl₂, and in an earlier test by 38 in VN."}, "notes": ["The spectrum is that of independent particles, without local fields or spin–orbit coupling. The free electrons' damping isn't calculated, but taken as 0.1 eV. The transitions between bands are smeared by 0.1 eV, and their lifetimes, which would smooth peaks and dips, are left out.", "A reflectance is a flat surface's at normal incidence, and the colour is that of its mirror reflection in daylight. They and ε are means over polarisations. The film is free-standing and has that mean ε, and the sunlight is AM1.5G. The sphere is far smaller than the wavelength, and a value for a range is a mean over photon energy. The dip is the lowest clear local minimum from 390 to 750 nm, and its place is only rough.", "The lowest plasmon is taken as the first energy at which ε₁ rises through zero with an ε₂ under 2, or under 5 if that zero is sharp. The strongest peak of energy loss can lie far higher. Over 8 eV ε₁ often grazes zero, so the plasmon can be many eV wide, and another zero could have counted. Its energy hasn't been tested against measurement."], "values": {"unscreened_plasma_energy_of_free_electrons_eV": 2.5, "least_unscreened_plasma_energy_over_polarisations_eV": 1.64, "polarisation_of_plasmon_and_onset": "along a", "lowest_plasmon_eV": 11.58, "interband_onset_eV": null, "reflectance_percent": {"450 nm": 43, "550 nm": 45, "633 nm": 41, "650 nm": 40}, "permittivity_at_633_nm": {"ε1": 17, "ε2": 11}, "dip_in_reflectance": {"wavelength_nm": 500, "reflectance_percent": 42}, "interband_ε2": {"0.5 eV": 8.7, "0.75 eV": 11, "1 eV": 5.6, "1.25 eV": 3.5, "1.5 eV": 4.9, "2 eV": 13, "3 eV": 14, "5 eV": 5.2}, "colour_CIELAB": {"L*": 72, "a*": -1, "b*": 1, "C*": 1}, "sunlight_absorbed_by_an_opaque_piece_percent": 61, "daylight_through_a_10_nm_film_percent": 25, "width_of_hyperbolic_range_eV": 0.0, "absorption_of_a_small_sphere_in_water_um2_per_um3": {"400 to 700 nm": 9.9, "700 to 1350 nm": 5.4}, "mean_interband_ε2_from_800_to_2500_nm": 6.5}, "structure": {"cell": {"a": 4.356, "b": 4.982, "c": 11.752}, "sites": [["Sr", "2a", 0, 0, 0], ["Sr", "2b", 0.5, 0, 0.2734], ["Sn", "2a", 0, 0, 0.7064], ["Ge", "2b", 0.5, 0, 0.5567]], "relaxed_in": "r²SCAN", "starting_structure": "a calculated one from the Open Quantum Materials Database"}, "ground_state": {"method": "r²SCAN", "program": "dft", "energy_above_hull_meV_per_atom": 17, "magnetic_order": "none"}, "notes_on_the_results": {"notes": ["The free electrons' plasma energy is 2.50 eV (3.1 along a, 2.6 along b and 1.6 along c). The plasmon is given for light polarised along a, where the crystal conducts best. That polarisation's ε₁ first rises through zero at 0.92 eV, but with an ε₂ of 5.8 that is too damped to count as a plasmon. The lowest zero that is sharp, or has little loss, is the plasmon at 11.58 eV.", "Up to 8 eV, the mean ε₂ of the transitions between bands has a local peak of 19 at 2.2 eV. For light polarised along a, the ε₂ of the transitions between bands is already over 1 at 0.3 eV, the lowest energy that is looked at, so no onset is given. A clear window, in which it stays under 1 just above the plasmon, is looked for only where the plasmon lies under 5 eV.", "At 633 nm, by axis, ε is 25 + 19i along a, 11 + 5.3i along b and 16 + 10i along c. Depending on the polarisation, it reflects 50% along a, 32% along b and 41% along c, a contrast of 18 points.", "Between 0.5 and 5 eV, a small sphere of it in water absorbs with its most prominent peak at 0.96 eV, where its cross-section for each volume is 9.3 μm² per μm³ and ε is −3.2 + 7.1i for the polarisation that absorbs most. By 5 eV that cross-section has risen further, to 92. The sphere's plasmon needs ε₁ near −3.5 and a small ε₂.", "From 2.35 eV to 4.11 eV, ε₁ is negative for one polarisation and positive for another, and that is the widest of several such stretches. But to count as hyperbolic it has to be larger in size than ε₂ in both, and no such range is 0.05 eV wide. Within that stretch it comes nearest at 3.08 eV, where ε is −6.4 + 12i along a, 8.6 + 12i along b and 6.5 + 19i along c."]}, "run_times": {"this_property": ["r²SCAN single point with independent-particle optics (4 atoms, 448 k-points, 112-point k-mesh for the optics, 70 bands, k·p interpolation between the k-points): 79 s on 4 vCPUs (Intel Xeon)."]}}